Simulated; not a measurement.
{"formula": "Mn2ScZrS6", "space_group": "R3", "property": "magnetic moments under pressure", "method": {"name": "r²SCAN, from cells of slightly less and more volume with the shape and atoms relaxed, at 0 K", "program": "dft", "known_error": "In our tests of r²SCAN on three strongly magnetic metals, the net moment's fall with pressure was within 12% of the measured one in two of them, but three times too small in YFe₂, and in 29 crystals whose d ln m/d ln V was 1 or more, another meta-GGA found no magnetic order in half, and typically differed by a factor of two in the rest."}, "notes": ["The remaining notes are on the crystal's structure and ground state.", "Without a U, r²SCAN can turn an insulating sulfide or selenide with moments into a metal, as r²SCAN did GaV₄S₈ in our tests, though most such metals had no gap in HSE06 either.", "r²SCAN can give a metal moments that are too large, or that the real one lacks, and can choose the wrong order."], "caution": "The crystal's structure or ground state is in some doubt; see the notes after the results.", "structure": {"cell": {"a": 6.334, "c": 17.401}, "sites": [["Mn", "3a", 0, 0, 0], ["Mn", "3a", 0, 0, 0.4997], ["Sc", "3a", 0, 0, 0.1899], ["Zr", "3a", 0, 0, 0.689], ["S", "9b", 0.0149, 0.3626, 0.2592], ["S", "9b", 0.0088, 0.6919, 0.093]], "relaxed_in": "r²SCAN", "starting_structure": "a calculated one from the Alexandria database"}, "values": {"log_moment_slope_with_log_volume": 0.19, "hydrostatic_bulk_modulus_GPa": 83.0}, "ground_state": {"method": "r²SCAN", "program": "dft", "energy_above_hull_meV_per_atom": 90, "magnetic_order": "ferromagnetic"}, "notes_on_the_results": {"notes": ["With 2% less and more volume (steps of 0.02 in ln V), and the shape and atoms relaxed, in the same magnetic order, the pressure changes by +1.73 and −1.59 GPa, which is a bulk modulus of 83.0 GPa. Each 1% of volume changes a by 0.34% and c by 0.32%.", "The integral of the spin density's size, which is 0.94 μB per atom, changes by −0.37% when squeezed and by +0.39% when stretched, so d ln m/d ln V is 0.19. The net moment doesn't change.", "The remaining notes are on the crystal's structure and ground state.", "The Mn ions lie on a symmetry axis and, by a rough count from the net moment, may have their d level partly filled, and no run started from a Jahn–Teller distortion that alternates from ion to ion. So r²SCAN could have missed a gap that needs such a distortion, or an order of the orbitals or charges."]}, "run_times": {"this_property": ["r²SCAN relaxation in a fixed cell, 5 runs (10 atoms, 448 k-points, spin-polarised): from 13 s (1 step) to 74 s (5 steps) on 16 vCPUs, summing to 3.0 min."]}}